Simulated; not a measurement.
{"formula": "KPbRhO4", "space_group": "Imma", "property": "orbital make-up of the electronic states", "method": {"name": "r²SCAN, with Löwdin's projections of the states", "program": "our DFT code", "known_error": "In our tests on 61 crystals, our DFT code and VASP agreed within 0.05 eV on a centre and 1 point on a share nine times in ten, but another choice of orbitals often changes a share by 10 to 60% of itself, and typically moves a centre by 0.1 eV, or by 0.3 for an early metal's d and 0.7 for a metal's p."}, "notes": ["Our DFT code projects the states on free atoms' orbitals, made orthogonal by Löwdin's method, and our own script averages over energy, so counts and shares are approximate.", "A shell's centre is the mean energy of the middle 80% of its filled states, over all its element's atoms, and its marks are the means around their 10% and 90% points. Its count includes its share of the bonds, so a formally empty shell has one too.", "What a shell has below the lowest energy that is counted, as in the 2s bands of N, O and F, is left out, so its count can be short.", "Energies are from the valence-band top, and states are counted down to −12 eV, or −17 for K 3p and Pb 6s. A shell may have gaps between its marks, so its centre is a mean and needn't be a level. Weight in a distant band can pull a mark far out, and the centre too.", "The shares of the highest filled and the lowest empty state are means over any states that are degenerate with them. Those within 0.3 eV can differ, since a flatter band nearby can outweigh that state.", "The rest of the states lies in shells that aren't named, such as most elements' outer s, or in no orbital, as between the atoms. Most metals' empty p shells aren't projected on, so their neighbours' counts and shares take in part of that weight.", "These states are calculated without spin–orbit coupling, which would split Pb 6p."], "caution": "The crystal's structure or ground state is in some doubt; see the notes after the results.", "values": {"filled_shells": {"K 3p": {"electrons_per_atom": 5.9, "centre_eV": -12.43, "lower_mark_eV": -12.6, "upper_mark_eV": -12.3}, "Pb 6s": {"electrons_per_atom": 1.3, "centre_eV": -7.14, "lower_mark_eV": -8.3, "upper_mark_eV": -1.5}, "Pb 6p": {"electrons_per_atom": 0.9, "centre_eV": -4.16, "lower_mark_eV": -5.6, "upper_mark_eV": -1.4}, "Rh 4d": {"electrons_per_atom": 7.1, "centre_eV": -2.45, "lower_mark_eV": -5.6, "upper_mark_eV": -0.2}, "O 2p": {"electrons_per_atom": 4.9, "centre_eV": -3.32, "lower_mark_eV": -5.7, "upper_mark_eV": -1.1}}, "shares_within_0.3_eV_of_the_valence_band_top_percent": {"Rh 4d": 57, "O 2p": 38, "Pb 6p": 2, "Pb 6s": 1, "the rest": 3}, "shares_within_0.3_eV_of_the_conduction_band_bottom_percent": {"O 2p": 56, "Pb 6s": 22, "Rh 4d": 15, "the rest": 7}, "shares_of_the_highest_filled_state_percent": {"Rh 4d": 63, "O 2p": 29, "Pb 6p": 5, "the rest": 3}, "shares_of_the_lowest_empty_state_percent": {"O 2p": 63, "Pb 6s": 31, "the rest": 5}}, "structure": {"cell": {"a": 6.336, "b": 7.032, "c": 9.441}, "sites": [["K", "4e", 0, 0.25, 0.6455], ["Pb", "4a", 0, 0, 0], ["Rh", "4c", 0.25, 0.25, 0.25], ["O", "8h", 0, 0.0678, 0.2381], ["O", "8i", 0.2301, 0.25, 0.0373]], "relaxed_in": "r²SCAN", "starting_structure": "a calculated one from the Alexandria database"}, "ground_state": {"method": "r²SCAN", "program": "our DFT code", "energy_above_hull_meV_per_atom": 70, "magnetic_order": "none"}, "notes_on_the_results": {"notes": ["The highest energy at which K 3p holds most of the states is −12.30 eV, and the next band begins 3.75 eV above that.", "The remaining notes are on the crystal's structure and ground state.", "In our tests on compounds of Rh, Ir, Pd, Pt or Au with oxygen or a halogen, so narrow a gap in r²SCAN was typically 45 to 65% narrower than HSE06's, which may itself be too wide."]}, "run_times": {"this_property": ["Our DFT code, r²SCAN single point with density of states (14 atoms, 6×6×6 k-mesh, 12×12×12 k-mesh for the density of states): 54 s on 16 vCPUs (Intel Xeon)."]}}